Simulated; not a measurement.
{"formula": "Dy", "space_group": "P6_3/mmc", "property": "the elastic constants, and the bulk, shear and Young's moduli", "method": {"name": "small strains, starting from the crystal as relaxed in BLYP", "program": "our DFT code", "run_in": "BLYP", "as_run": ["Our DFT code strained the relaxed crystal, in BLYP."], "in_general": "The cell is strained slightly along each independent direction, its atoms are relaxed, and the elastic constants are read from the stresses, in the ground state's own method and magnetic order. The moduli are Hill's means for a dense polycrystal at 0 K. They say how a perfect crystal gives at first, and nothing of when it yields or breaks. Our DFT code, VASP or ABINIT gives the forces and stresses, and our own scripts fit the constants to them. Outside our DFT code they also relax the atoms, and they correct VASP's stress for its cutoff.", "caveats": ["Our PAW files hold the 4f electrons of Dy in the core, as those of a trivalent ion, so its 4f moments and levels are left out unless a method treats that shell by name."]}, "notes": ["Our DFT code strained the relaxed crystal, in BLYP."], "structure": {"cell": {"a": 3.654, "c": 5.685}, "sites": [["Dy", "2c", "1/3", "2/3", 0.25]], "relaxed_in": "BLYP", "starting_structure": "a measured one from the Crystallography Open Database"}, "values": {"bulk_modulus_in_GPa": 39, "shear_modulus_in_GPa": 23, "Young's_modulus_in_GPa": 57}, "notes_on_the_results": {"notes": ["Elastic constants in GPa (atoms relaxed under strains of about 2%, x along a and y in the plane of a and b): C₁₁ = 64.8, C₁₂ = 19.4, C₁₃ = 26.2, C₃₃ = 77.0, C₄₄ = 22.8.", "A polycrystal, by Hill's mean: bulk modulus 38.6 GPa, shear modulus 22.6 GPa, Young's modulus 56.7 GPa, Poisson's ratio 0.26."]}, "run_times": {"this_calculation": ["Our DFT code, BLYP relaxation in a fixed cell for the elastic constants, 2 runs (2 atoms, 7,260 k-points, 1 step): 3 to 5 s each on 4 vCPUs (AMD EPYC).", "Our DFT code, BLYP relaxation in a fixed cell for the elastic constants, 2 runs (2 atoms, 7,260 k-points, 3 steps): 12 to 13 s each on 16 vCPUs (AMD EPYC).", "Together these used 7.2 vCPU-minutes."]}}